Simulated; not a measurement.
{"formula": "TlIn2GaBr4", "space_group": "P2/m", "property": "band gap", "method": {"name": "HSE06, without phonons or spin–orbit coupling, but for the values that name the coupling", "program": "dft", "known_error": "In our tests on 31 oxides and halides of Zn, Cd, Ga, In, Ge, Sn or Sb, HSE06's gap was nearly always narrower than the measured one, by 0.55 eV on average."}, "notes": ["The change that spin–orbit coupling makes to the gap is from HSE06 made self-consistent with it.", "In our tests on five halides of Tl or Pb, HSE06's gap with the coupling was 0.4 to 1.0 eV narrower than the measured one.", "Coordinates of k are in the reciprocal axes of the conventional cell."], "values": {"band_gap_eV": 1.77, "gap_type": "direct", "valence_top_at": "zone-boundary point k = (0.5, 0.5, −0.5)", "conduction_bottom_at": "zone-boundary point k = (0.5, 0.5, −0.5)", "least_direct_gap_eV": 1.77, "band_gap_with_spin_orbit_eV": 1.67, "least_direct_gap_with_spin_orbit_eV": 1.67}, "structure": {"cell": {"a": 7.931, "b": 4.568, "c": 7.967, "beta": 109.27}, "sites": [["Tl", "1a", 0, 0, 0], ["In", "1f", 0, 0.5, 0.5], ["In", "1g", 0.5, 0, 0.5], ["Ga", "1e", 0.5, 0.5, 0], ["Br", "2m", 0.2622, 0, 0.7604], ["Br", "2n", 0.258, 0.5, 0.2457]], "relaxed_in": "r²SCAN+rVV10", "starting_structure": "a calculated one from the Alexandria database"}, "ground_state": {"method": "r²SCAN+rVV10", "program": "dft", "energy_above_hull_meV_per_atom": 111, "band_gap_eV": 1.36, "band_gap_with_spin_orbit_eV": 1.28, "magnetic_order": "none"}, "notes_on_the_results": {"notes": ["The valence bands are as high at Γ, to within 0.01 eV."]}, "run_times": {"this_property": ["HSE06 single point with band energies, 2 runs (8 atoms, bands at 1 k-point): 15 s (18 k-points) and 23 s (54 k-points) on 16 vCPUs (Intel Xeon).", "HSE06+SOC single point with band energies (8 atoms, 18 k-points, bands at 1 k-point): 43 s on 16 vCPUs (Intel Xeon).", "Together these used 22 vCPU-minutes."]}}